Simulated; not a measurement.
{"property": "capture of carriers at a defect's level", "host": "α-quartz SiO₂", "formula": "SiO2", "space_group": "P3_221", "defect": "Cr on a site of Si", "symbol": "Cr_Si", "level": "(0/-1)", "series": ["Capture at the levels of Cr_Si in α-quartz SiO₂", "Capture at the (0/-1) level of Cr_Si in α-quartz SiO₂, alone and with a neighbouring defect", "Capture at the (0/-1) level of defects on a site of Si in α-quartz SiO₂", "Capture at the (0/-1) level of Cr on a cation's site, in several hosts"], "method": "Every value is calculated by DFT, and not measured, in our plane-wave PAW DFT code. Each is under its method's name: the screened hybrid HSE06; DD-r²SCAN, which is r²SCAN with a share of 1/ε∞ = 0.417 of unscreened exact exchange; the middle-range hybrid HISS; or plain r²SCAN, whose gap is too narrow. The cell has 144 sites, on r²SCAN's lattice, with one mean-value k-point and smooth cutoffs centred on 510 eV (HSE06 and HISS) and 540 eV (DD-r²SCAN and r²SCAN). Each charge's start came from a search of many sites, shapes and spins in r²SCAN and HSE06. HSE06 relaxed those starts. To find two states that a downhill path joins, one charge's structure is then given the other charge and relaxed. Each method relaxed both states at those spins, and followed each along the line through the minima, with closed shells kept unpolarised. Lower electronic states were searched for at both minima's structures, and not at the other points. The points take a looser SCF tolerance than the default, which moved a test's energy by under 0.2 meV. Where the carrier leaves its orbital on the defect, the difference of the two curves is extended as a straight line. Levels have Kumagai and Oba's correction (Phys. Rev. B 89, 195205), and count from that method's own band edges. The ions beyond the cell are added, as a second vibration that a point charge displaces, to the relaxation energies, Huang–Rhys factors, light, barriers and cross-sections. Cross-sections follow Alkauskas, Yan and Van de Walle (Phys. Rev. B 90, 075202), on each method's anharmonic curves. All take HSE06's electron–phonon coupling with the bands within 26 meV of the edge, uncorrected for the cell's charge, and a point charge's Sommerfeld factor at HSE06's harmonic mean mass. That analysis is by our own code. There is no spin–orbit coupling, dispersion term, vibrational entropy or narrowing of the gap by vibrations.", "lab_check": {"result": "This kind missed most of the marks that were set before it was compared with measurements. Only its levels passed. The figures are HSE06's, mostly for Si, Ge and GaN, and no gate oxide or silicon nitride was checked.", "levels": "Passed in HSE06 and DD-r²SCAN, and missed in the other two. 55 of 57 were found, and missed by 0.13 eV on average (10% of the gap), and by up to 0.67. DD-r²SCAN's missed by 0.13, HISS's by 0.18 and r²SCAN's by 0.28. Differences within a host missed by 0.14 eV, which is 90% of their mean size, though those over 0.2 eV had the right sign in 93% of pairs. The only three in oxides (Ga₂O₃ and ZnO) were all about 0.4 eV too shallow (34 to 71% of their depth). HSE06's gaps of GaN and AlN are 8% too narrow, and the other hybrids' 5 to 16% too wide. Oxides' gaps may be further off.", "relaxation_energies": "Missed. 20 were too large by 0.17 eV on average (53% of the measured mean), as an offset and not a factor, and the other hybrids' were larger still. In GaN about 0.07 eV of that comes from how the measured ones are defined. Changes within a host were good to 28%, and those over 0.1 eV had the right sign in 96% of pairs. Ten phonon energies were 37% too low, largely as they leave out the ions beyond the cell.", "light": "Missed. All 16 energies were too low, by 0.45 eV on average (17%; DD-r²SCAN's missed by 12% and HISS's by 11%) and by up to 1.3 in ZnO, though changes over 0.2 eV within a host all had the right sign. Ten widths in GaN were within 11% on average, but their order was unreliable.", "cross_sections": "Missed badly. 30 of 44 got a value. The 16 that release under three times their relaxation energy were off by a median factor of 10, and by up to 10⁵. The other 14 were off by a median factor of about 6,000, and by up to 10¹⁰ or more, nearly all too low, as were all 7 at attractive centres.", "barriers": "Missed. The cross-sections' own had a value for only 11, which missed by 0.02 eV on average, or as much as their size. Of the 16 classical barriers on the curves, 8 were under 0.1 eV, and the rest were 0.12 to 2.3 eV. So a high barrier or a small cross-section here doesn't show that the real capture is slow."}, "known_error": "A random sample, of 69 levels of 25 defects, was repeated in HSE06 in a cell about twice as large, at one k-point. In gaps over 2 eV the levels moved by 0.3% of the gap on average, the relaxation energies by 1.5% of their mean and the barriers by 5% of theirs. In narrower gaps those were 1.3%, 7% and 27%, the last mostly in a few cases. Cross-sections typically moved under twofold, but at worst by over 10⁵ (in Ge). By the later, fuller set of those repeats, about one in nine distances between the minima, and one in seven Huang–Rhys factors, moved by 10% or more. Searching 26 crossings in all coordinates changed their barriers by about 20% of their mean, and lowered 5 by over 0.1 eV. In a small cell, VASP's HSE06 repeated 172 sums of the two relaxation energies to 0.3% of their mean in the wider gaps, and to 0.5% in the narrower. In one more it ended in another electronic state, and was 55% higher. A barrier that rests on an extended curve is rough. Searching 47 defects again, with three times the random moves, found a state that was over 0.1 eV lower at 5 of their 154 stable charges (3%), all in oxides.", "definitions": "Q is the mass-weighted distance along the straight line from the higher charge's minimum (x = 0) to the lower's (x = 1). A charge's relaxation energy is its energy at the other's structure above its own minimum. Its phonon energy is from the cell's curvature along Q about that minimum, and its Huang–Rhys factor counts the phonons in its relaxation. A barrier on the curves is the least classical energy at which the two states meet, with the carrier at its band's edge. Tunnelling or a crossing off the line can make a real activation energy far lower, and a repulsive centre's field adds to it. Marcus's is (released − λ)²/4λ, for the mean relaxation energy λ, where the two are within twofold. A capture is inverted if it releases more than the final charge's relaxation energy. Light's energies are vertical ones, between the level and that band's edge. They're given where they lie in the gap and both charges keep the carrier on the defect, and don't show that it glows. A width is at half height, for a Gaussian. It takes one vibration along the line for all those in the cell, and so is narrower than they would give wherever soft and stiff ones both take part. A cross-section is for direct capture by many phonons alone, into one final structure, and is the coefficient over √(3kT/m), with the density-of-states mass. It leaves out capture through excited or hydrogen-like states, other vibrations, Auger capture and light, so a real one can be far larger. The carrier is taken to be in its band, though many oxides trap holes by themselves. A host's atom between the sites, with an empty site beside it, has sometimes just swung aside by about 1 Å, with its bonds whole. A small v is a vacancy.", "notes_with_values_in_HSE06_unless_they_name_another_method": ["Some of these results are doubtful; see the notes after them."], "band_gap_eV": {"HSE06": 7.82, "DD-r²SCAN": 10.58, "HISS": 8.97, "r²SCAN": 6.61}, "level_above_valence_band_eV": {"HSE06": 4.7, "DD-r²SCAN": 5.68, "HISS": 5.0, "r²SCAN": 4.18}, "distance_between_the_minima_u½Å": {"HSE06": 3.91, "DD-r²SCAN": 4.11, "HISS": 4.01, "r²SCAN": 3.9}, "longest_move_of_an_atom_Å": {"HSE06": 0.36, "DD-r²SCAN": 0.35, "HISS": 0.36, "r²SCAN": 0.35}, "part_of_each_relaxation_energy_from_ions_beyond_the_cell_eV": 0.33, "states": [{"charge": 0, "net_spin_μB": 2, "structure_in_HSE06": "One Cr lies on a 4-fold site of Si, with 4 O at 1.74 Å.", "relaxation_energy_eV": {"HSE06": 1.6, "DD-r²SCAN": 1.8, "HISS": 1.73, "r²SCAN": 1.49}, "phonon_energy_meV": {"HSE06": 26, "DD-r²SCAN": 26, "HISS": 26, "r²SCAN": 25}, "Huang_Rhys_factor": {"HSE06": 52.0, "DD-r²SCAN": 58.0, "HISS": 56.0, "r²SCAN": 50.0}}, {"charge": -1, "net_spin_μB": 3, "structure_in_HSE06": "One Cr lies on a 4-fold site of Si, with 4 O at 1.83 to 1.85 Å.", "relaxation_energy_eV": {"HSE06": 1.61, "DD-r²SCAN": 1.82, "HISS": 1.74, "r²SCAN": 1.51}, "phonon_energy_meV": {"HSE06": 28, "DD-r²SCAN": 29, "HISS": 29, "r²SCAN": 27}, "Huang_Rhys_factor": {"HSE06": 48.0, "DD-r²SCAN": 55.0, "HISS": 52.0, "r²SCAN": 46.0}}], "electron_capture": {"reaction": "Cr_Si(0) + e⁻ → Cr_Si(-1)", "centre": "neutral", "energy_released_eV": {"HSE06": 3.12, "DD-r²SCAN": 4.9, "HISS": 3.98, "r²SCAN": 2.42}, "barrier_rests_on_an_extended_curve_in": "HSE06, DD-r²SCAN, HISS and r²SCAN", "Marcus's_barrier_eV": {"HSE06": 0.36, "DD-r²SCAN": 1.32, "HISS": 0.73, "r²SCAN": 0.14}, "emitted_light_eV": {"HSE06": 1.51, "DD-r²SCAN": 3.08, "HISS": 2.24, "r²SCAN": 0.91}, "its_width_at_0_K_eV": {"HSE06": 0.62, "DD-r²SCAN": 0.65, "HISS": 0.64, "r²SCAN": 0.61}, "absorbed_light_that_frees_the_carrier_eV": {"HSE06": 4.73, "DD-r²SCAN": 6.69, "HISS": 5.7, "r²SCAN": 3.91}, "doubts_on_the_cross_section": "The coupling along the line is very weak, as it is where symmetry forbids it, so other vibrations, or a band just past the edge, may carry the capture. With the coupling at Cr_Si(0) instead, HSE06 gives under 1e-24 cm².", "direct_multiphonon_cross_section_at_300_K_cm²": {"HSE06": 6.1e-23, "DD-r²SCAN": "under 1e-24", "HISS": "under 1e-24", "r²SCAN": 9.6e-21}, "in_HSE06": {"coupling_eV_per_u½Å": 0.0001, "coupling_taken_at": "Cr_Si(-1)", "Sommerfeld_factor_at_300_K": 1.0, "coefficient_at_300_K_cm³_per_s": 1e-15, "cross_section_cm²": {"150 K": 1.7e-23, "450 K": 2.1e-22}, "its_activation_energy_near_300_K_eV": 0.07}}, "hole_capture": {"reaction": "Cr_Si(-1) + h⁺ → Cr_Si(0)", "centre": "attractive", "energy_released_eV": {"HSE06": 4.7, "DD-r²SCAN": 5.68, "HISS": 5.0, "r²SCAN": 4.18}, "barrier_rests_on_an_extended_curve_in": "DD-r²SCAN and r²SCAN", "barrier_on_the_curves_eV": {"DD-r²SCAN": "over 2.5"}, "Marcus's_barrier_eV": {"HSE06": 1.49, "DD-r²SCAN": 2.07, "HISS": 1.54, "r²SCAN": 1.2}, "emitted_light_eV": {"HSE06": 3.1, "DD-r²SCAN": 3.89, "HISS": 3.27, "r²SCAN": 2.69}, "its_width_at_0_K_eV": {"HSE06": 0.64, "DD-r²SCAN": 0.66, "HISS": 0.65, "r²SCAN": 0.62}, "absorbed_light_that_frees_the_carrier_eV": {"HSE06": 6.31, "DD-r²SCAN": 7.5, "HISS": 6.74, "r²SCAN": 5.69}, "doubts_on_the_cross_section": "An attractive centre often captures much faster through its hydrogen-like states.", "direct_multiphonon_cross_section_at_300_K_cm²": {"HSE06": "under 1e-24", "DD-r²SCAN": "under 1e-24", "HISS": "under 1e-24", "r²SCAN": 1.5e-22}, "in_HSE06": {"coupling_eV_per_u½Å": 0.043, "coupling_taken_at": "Cr_Si(0)", "Sommerfeld_factor_at_300_K": 63.0}}, "agreement_between_methods": {"the_level_lies": {"in the gap's upper half": "HSE06, DD-r²SCAN, HISS and r²SCAN"}, "the_lower_barrier_on_the_curves_is": {"the electron's": "HSE06, DD-r²SCAN, HISS and r²SCAN"}, "the_electron's_capture_is": {"inverted": "HSE06, DD-r²SCAN, HISS and r²SCAN"}, "the_hole's_capture_is": {"inverted": "HSE06, DD-r²SCAN, HISS and r²SCAN"}, "range_of_λ_among_the_hybrids_as_percent_of_its_mean": 12}, "atoms_in_HSE06": {"orbital_that_takes_the_carrier": "By Löwdin's projections at x = 0.5 and one k-point, which can make like atoms differ, it has 72% on Cr1 (mostly d), 10% on O1 (mostly p) and 10% on O2 (mostly p), and 0% on the half of the atoms that is furthest from the defect.", "bonds_and_near_distances_that_change_most_Å_from_0_to_-1": ["O1–Cr1 1.739 → 1.851", "O2–Cr1 1.739 → 1.851", "O3–Cr1 1.739 → 1.829", "O4–Cr1 1.739 → 1.829", "Si2–O2 1.618 → 1.570", "Si1–O1 1.618 → 1.570"], "columns": "atom | place at x = 0, in Å from the defect's middle | move to x = 1, in Å | moments at x = 0 and 1, in μB | Bader charges likewise", "nearest_atoms": ["Cr1 | 0.00 0.00 0.00 | 0.08 -0.14 0.00 | 1.74 2.68 | 2.17 1.95", "O1 | 1.61 -0.25 -0.62 | 0.24 0.26 0.08 | 0.06 0.07 | -1.38 -1.53", "O2 | -0.59 -1.51 0.62 | -0.34 -0.08 -0.08 | 0.06 0.07 | -1.38 -1.53", "O3 | -1.02 0.57 -1.29 | 0.06 -0.06 -0.07 | 0.05 0.06 | -1.38 -1.49", "O4 | 0.01 1.17 1.29 | 0.02 -0.08 0.07 | 0.05 0.06 | -1.38 -1.49", "Si1 | 2.52 0.31 -1.83 | 0.12 0.09 0.00 | 0.01 0.01 | 3.34 3.33"]}, "curves_in_HSE06": {"columns": "x | Q in u½Å | the cell's energy in eV above its own minimum, of Cr_Si(0) | of Cr_Si(-1). Brackets mark a point that the curve leaves out, as one charge's electrons are changing their state there or before it, and a dash one that wasn't obtained.", "points": ["-1.44 | -5.62 | 2.635 | –", "-1.08 | -4.22 | 1.422 | –", "-0.71 | -2.78 | 0.602 | –", "-0.34 | -1.32 | 0.135 | (2.056)", "0.00 | 0.00 | 0.000 | 1.277", "0.25 | 0.98 | 0.077 | 0.753", "0.50 | 1.96 | 0.312 | 0.348", "0.75 | 2.93 | 0.709 | 0.090", "1.00 | 3.91 | 1.272 | 0.000", "1.31 | 5.14 | 2.207 | 0.148", "1.63 | 6.38 | 3.393 | 0.601", "1.96 | 7.68 | 4.835 | 1.394", "2.32 | 9.08 | (6.472) | 2.588"]}, "host_crystal": {"primitive_cell_Å": ["4.9192 0.0000 0.0000", "-2.4596 4.2602 0.0000", "0.0000 0.0000 5.4160"], "supercell_matrix": [[-2, 1, 0], [-2, -3, 0], [2, 1, 2]], "nearest_image_Å": 13, "means_over_directions_in_r²SCAN": {"optical_permittivity": 2.4, "static_permittivity": 4.5, "mean_longitudinal_optical_phonon_meV": 124}, "masses_of_one_band_and_valley_in_HSE06": {"electron": {"density_of_states": 0.49, "harmonic_mean": 0.49}, "hole": {"density_of_states": 4.2, "harmonic_mean": 3.0}}}, "notes_on_the_results": {"notes_with_values_in_HSE06_unless_they_name_another_method": ["A level that involves a strongly relaxed state can depend on the cell. "]}, "run_times": ["HSE06 relaxation and search for lower electronic states in our DFT code, 3 runs (144 atoms): 18 to 28 s each on one H200.", "HSE06 in our DFT code: both charges' relaxations, the points of both curves, and the searches for lower electronic states (144 atoms): 168 s on one H200.", "HSE06 relaxation of the perfect supercell, and band edges in the primitive cell, in our DFT code (144 atoms): 15 s on one H200.", "HSE06 electron–phonon couplings with the band edges in our DFT code (144 atoms): 129 s on one H200.", "DD-r²SCAN in our DFT code: both charges' relaxations, the points of both curves, and the searches for lower electronic states (144 atoms): 295 s on one H200.", "DD-r²SCAN relaxation of the perfect supercell, and band edges in the primitive cell, in our DFT code (144 atoms): 14 s on one H200.", "HISS in our DFT code: both charges' relaxations, the points of both curves, and the searches for lower electronic states (144 atoms): 224 s on one H200.", "HISS relaxation of the perfect supercell, and band edges in the primitive cell, in our DFT code (144 atoms): 24 s on one H200.", "r²SCAN in our DFT code: both charges' relaxations, the points of both curves, and the searches for lower electronic states (144 atoms): 626 s on 32 vCPUs (Intel Xeon).", "r²SCAN relaxation of the perfect supercell, and band edges in the primitive cell, in our DFT code (144 atoms): 10 s on 32 vCPUs (AMD EPYC)."]}